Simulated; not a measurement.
{"formula": "Zr2Co3Si", "space_group": "P6_3/mmc", "property": "orbital make-up of the electronic states", "method": {"name": "r²SCAN, with Löwdin's projections of the states", "program": "our DFT code", "known_error": "In our tests on 61 crystals, our DFT code and VASP agreed within 0.05 eV on a centre and 1 point on a share nine times in ten, but another choice of orbitals often changes a share by 10 to 60% of itself, and typically moves a centre by 0.1 eV, or by 0.3 for an early metal's d and 0.7 for a metal's p."}, "notes": ["Our DFT code projects the states on free atoms' orbitals, made orthogonal by Löwdin's method, and our own script averages over energy, so counts and shares are approximate.", "A shell's centre is the mean energy of the middle 80% of its filled states, over all its element's atoms, and its marks are the means around their 10% and 90% points. Its count includes its share of the bonds, so a formally empty shell has one too.", "Energies are from the Fermi level, and states are counted down to −12 eV, or −17 for Zr 4d and Si 3p. A shell may have gaps between its marks, so its centre is a mean and needn't be a level. Weight in a distant band can pull a mark far out, and the centre too.", "Densities of states are of both spins, and are converged to about 5%, except beside narrow peaks and in dips. Those at the Fermi level are averaged over about 0.1 eV, so beside a steep edge they take in its tail.", "The rest of the states lies in shells that aren't named, such as most elements' outer s, or in no orbital, as between the atoms. Most metals' empty p shells aren't projected on, so their neighbours' counts and shares take in part of that weight.", "The remaining notes are on the crystal's structure and ground state.", "r²SCAN puts the magnetic metals Cr, Fe and Co too low in energy beside many of their compounds, so one that has been made can seem unstable, most of all where that element is among its competing phases."], "structure": {"cell": {"a": 5, "c": 7.549}, "sites": [["Zr", "4f", "1/3", "2/3", 0.0608], ["Co", "6h", 0.8317, 0.6634, 0.25], ["Si", "2a", 0, 0, 0]], "relaxed_in": "r²SCAN", "starting_structure": "a calculated one from the Open Quantum Materials Database"}, "values": {"filled_shells": {"Zr 4d": {"electrons_per_atom": 3.2, "centre_eV": -2.55, "lower_mark_eV": -5.2, "upper_mark_eV": -0.7}, "Co 3d": {"electrons_per_atom": 7.9, "centre_eV": -1.81, "lower_mark_eV": -3.5, "upper_mark_eV": -0.5}, "Si 3p": {"electrons_per_atom": 3.1, "centre_eV": -3.97, "lower_mark_eV": -6.0, "upper_mark_eV": -1.1}}, "states_at_the_fermi_level_per_eV_per_atom": 0.75, "mean_states_per_eV_per_atom_in_ranges_from_the_fermi_level": {"−1.5 to 0 eV": 1.24, "−0.3 to 0 eV": 0.91, "0 to 0.3 eV": 0.64, "0 to 1.5 eV": 0.98}, "shares_at_the_fermi_level_percent": {"Co 3d": 54, "Zr 4d": 26, "Si 3p": 8, "the rest": 12}, "states_at_the_fermi_level_per_eV_per_atom_of_its_element": {"Zr 4d": 0.58, "Co 3d": 0.81, "Si 3p": 0.36}}, "ground_state": {"method": "r²SCAN", "program": "our DFT code", "energy_above_hull_meV_per_atom": 48, "magnetic_order": "none"}, "notes_on_the_results": {"notes": ["Within 1.5 eV of the Fermi level the density of states, per eV and atom and averaged over about 0.1 eV, is highest (2.10) at −0.65 eV. It stays above half of that from −0.93 to −0.38 eV. Within 1.5 eV of the Fermi level it is lowest (0.53) at +0.40 eV."]}, "run_times": {"this_property": ["Our DFT code, r²SCAN single point with density of states (12 atoms, 320 k-points, 2,025-point k-mesh for the density of states): 14 s on 16 vCPUs (AMD EPYC)."]}}